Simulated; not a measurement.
{"material": "amorphous Ti₆₅Al₃₅ oxide", "family": "optical oxide films and glasses", "design": {"base": "Ti", "second": "Al", "second_percent": 35, "third": null, "third_percent": 0, "fourth": null, "fourth_percent": 0}, "nominal_atomic_percent": {"Al": 12.39, "O": 64.6, "Ti": 23.01}, "method": "One cell of this glass, which learned potentials quenched from the melt and DFT then relaxed. One cell's values scatter about the glass's. Springs kept the hot anions from pairing. So fast a quench leaves more disorder than a real glass has, and the composition may really crystallise or unmix. VASP then calculated the cells in r²SCAN+rVV10 at one k-point, without spin. A cell counts as relaxed if no force is over 0.15 eV/Å. A learned potential proposes how the ions follow a strain or a field, and directions in which it slides are pinned. That can leave one cell's modulus a fifth too high. The moduli are Voigt's averages, an upper bound. Neighbours are counted within 1.32 times the cation's usual distance to its three nearest anions, and their means are over the cations. The mean bond length averages each kind of bond's median. The formation energy is from the elements' crystals and molecules, whose runs had their own cutoff and k-meshes, with no correction. The electrons' responses are plain r²SCAN's. The spectrum is of independent electrons on a finer mesh, with the empty bands raised by HSE06's shift. Tauc's line is fitted where α is 30,000 to 200,000 per cm, and no gap is given where it ends well below the cells' lowest transitions. The index is at 633 nm, from ε∞ in a finite field, with that spectrum's dispersion.", "check_against_measurements": {"summary": "Against measurements on dense films and bulk glasses of oxides and oxynitrides, this method's mean error, and its root-mean-square error in a change, were: density 1% low and 5% (45 cases); Young's modulus 18% low and 21% (29 cases); index 1% high and 3% (34 cases); dielectric constant κ 3% low and 37% (76 cases); Tauc gap 13% low and 23% (31 cases, and 1 with no value). Over amorphous materials of all sorts, they were 1% high and 2% for 50 bond lengths, and 1% high and 13% for 53 coordination numbers. No formation energy or thermal conductivity was compared.", "properties": {"density": {"bar": "met", "least_change_taken_as_resolved": "12%"}, "Young's modulus": {"bar": "missed, with an error in a change of 21% (23% among films), against a bar of 11% and 64% for predicting no change", "least_change_taken_as_resolved": "26%"}, "refractive index": {"bar": "missed, with an error in a change of 4.1% among films, against a bar of 3.5% and 19% for predicting no change", "least_change_taken_as_resolved": "7%"}, "dielectric constant κ": {"bar": "missed, with an error in a change of 37% (45% among films), against a bar of 15% and 90% for predicting no change", "least_change_taken_as_resolved": "57%"}, "Tauc gap": {"bar": "missed, with an error in a change of 23%, against a bar of 9% and 39% for predicting no change", "least_change_taken_as_resolved": "26%"}, "mean bond length": {"bar": "missed, with an error in a change of 2.7% among films, against a bar of 2% and 22% for predicting no change", "least_change_taken_as_resolved": "4%"}, "mean coordination number": {"bar": "missed, with an error in a change of 13% (15% among films), against a bar of 10% and 69% for predicting no change", "least_change_taken_as_resolved": "17%"}}}, "atoms_in_the_cell": {"Al": 12, "O": 62, "Ti": 22}, "density_g_per_cm3": 3.701, "youngs_modulus_gpa": 138.331, "mean_coordination": 5.235, "mean_bond_length_angstrom": 1.898, "formation_energy_ev_per_atom": -3.268, "static_dielectric_constant": 19.125, "refractive_index": 2.184, "tauc_gap_ev": 4.076, "bulk_modulus_gpa": 125.34, "shear_modulus_gpa": 52.555, "electronic_dielectric_constant": 4.536, "hse06_gap_between_levels_at_gamma_ev": 3.784, "failures": [], "structure_from_the_learned_potential": {"cubic_cell_side_angstrom": 10.217, "positions_angstrom": {"Al": [[2.592, 6.717, 7.451], [5.273, 9.013, 0.988], [9.991, 2.904, 4.68], [0.395, 9.468, 2.03], [8.058, 3.708, 2.232], [6.055, 10.21, 4.039], [10.075, 2.086, 1.488], [3.046, 3.928, 9.892], [4.546, 7.598, 9.034], [5.286, 3.094, 3.583], [10.138, 5.574, 6.243], [5.984, 2.216, 6.211]], "O": [[5.649, 5.758, 6.744], [10.197, 1.534, 5.766], [8.992, 4.198, 5.358], [3.825, 3.582, 6.335], [7.388, 6.309, 4.608], [5.281, 8.933, 2.84], [7.264, 8.799, 4.362], [0.817, 6.629, 7.664], [1.281, 5.365, 2.549], [8.988, 2.363, 8.095], [1.522, 2.37, 2.103], [4.749, 6.928, 4.352], [3.726, 5.915, 8.672], [4.049, 7.724, 0.551], [8.301, 10.07, 8.764], [9.932, 7.868, 2.251], [6.431, 3.777, 2.535], [2.739, 5.984, 5.892], [0.61, 0.056, 8.003], [5.47, 1.596, 4.582], [2.37, 8.808, 5.519], [7.484, 1.199, 6.289], [1.912, 2.372, 8.059], [1.299, 7.045, 0.197], [6.901, 0.824, 2.629], [6.738, 4.515, 10.01], [3.055, 2.128, 0.031], [5.525, 9.109, 9.171], [6.738, 3.636, 7.576], [2.588, 7.604, 2.817], [2.538, 0.976, 5.953], [8.688, 7.217, 9.744], [4.588, 0.421, 0.817], [1.516, 3.373, 4.514], [3.98, 4.439, 3.843], [9.371, 2.844, 3.05], [8.695, 5.355, 1.864], [1.447, 4.626, 9.494], [3.292, 4.836, 1.195], [3.569, 8.159, 7.64], [0.623, 10.009, 3.705], [1.645, 10.089, 0.884], [3.283, 0.18, 8.66], [9.392, 0.419, 1.514], [0.448, 2.107, 10.013], [6.45, 6.776, 1.77], [9.224, 4.649, 9.203], [9.503, 9.224, 6.048], [7.204, 8.351, 7.101], [6.155, 6.704, 9.234], [8.417, 2.66, 0.808], [6.532, 1.67, 9.72], [4.972, 1.232, 7.348], [4.855, 9.488, 5.357], [4.534, 3.482, 9.016], [10.088, 6.641, 4.807], [7.079, 9.166, 0.758], [3.171, 10.192, 3.215], [8.552, 6.191, 6.867], [0.794, 4.136, 6.854], [6.14, 3.811, 5.15], [3.898, 2.5, 2.566]], "Ti": [[8.242, 7.863, 5.769], [7.326, 8.61, 8.952], [7.671, 3.045, 9.216], [0.115, 6.197, 9.325], [2.671, 6.62, 1.325], [3.058, 1.063, 1.766], [4.603, 1.417, 9.271], [0.373, 3.359, 8.591], [7.364, 4.939, 5.937], [7.463, 6.093, 0.459], [7.578, 0.687, 1.058], [8.919, 0.655, 7.142], [5.523, 4.973, 8.461], [2.459, 3.811, 2.87], [3.752, 9.942, 6.753], [3.528, 8.618, 4.048], [0.911, 10.057, 5.402], [1.589, 0.735, 9.272], [2.234, 2.828, 6.276], [10.002, 6.306, 3.0], [6.28, 7.362, 3.508], [4.282, 5.286, 5.437]]}}, "structure_relaxed_by_dft": {"cubic_cell_side_angstrom": 10.205, "positions_angstrom": {"Al": [[2.607, 6.661, 7.461], [5.272, 9.011, 1.024], [10.003, 2.897, 4.662], [0.384, 9.468, 2.046], [8.057, 3.704, 2.222], [6.031, 0.029, 4.085], [10.071, 2.09, 1.452], [3.06, 3.92, 9.876], [4.544, 7.612, 9.036], [5.276, 3.113, 3.541], [10.155, 5.562, 6.231], [5.807, 2.314, 6.22]], "O": [[5.658, 5.752, 6.764], [10.116, 1.516, 5.738], [9.001, 4.193, 5.337], [3.994, 3.456, 6.29], [7.383, 6.319, 4.621], [5.263, 8.946, 2.87], [7.237, 8.815, 4.39], [0.829, 6.597, 7.641], [1.274, 5.343, 2.535], [8.972, 2.362, 8.053], [1.517, 2.379, 2.069], [4.74, 6.945, 4.395], [3.727, 5.9, 8.706], [4.049, 7.737, 0.564], [8.3, 10.061, 8.714], [9.923, 7.861, 2.225], [6.418, 3.766, 2.467], [2.782, 5.849, 5.945], [0.653, 0.043, 7.906], [5.407, 1.638, 4.573], [2.347, 8.793, 5.538], [7.363, 1.257, 6.283], [1.958, 2.362, 8.028], [1.307, 7.018, 0.183], [6.894, 0.833, 2.665], [6.764, 4.531, 9.971], [3.048, 2.115, 0.017], [5.515, 9.137, 9.162], [6.705, 3.624, 7.555], [2.597, 7.565, 2.836], [2.519, 0.98, 5.938], [8.662, 7.187, 9.73], [4.582, 0.424, 0.841], [1.548, 3.327, 4.508], [3.978, 4.455, 3.814], [9.375, 2.848, 3.031], [8.684, 5.351, 1.852], [1.455, 4.598, 9.472], [3.289, 4.832, 1.189], [3.566, 8.117, 7.629], [0.611, 9.974, 3.726], [1.632, 10.062, 0.889], [3.27, 0.131, 8.691], [9.375, 0.431, 1.519], [0.443, 2.07, 9.96], [6.427, 6.803, 1.795], [9.238, 4.614, 9.153], [9.443, 9.22, 6.055], [7.149, 8.313, 7.108], [6.134, 6.725, 9.246], [8.423, 2.671, 0.789], [6.533, 1.668, 9.719], [4.927, 1.202, 7.369], [4.819, 9.5, 5.363], [4.55, 3.472, 9.01], [10.112, 6.622, 4.793], [7.075, 9.17, 0.767], [3.139, 10.193, 3.217], [8.567, 6.167, 6.865], [0.817, 4.106, 6.816], [6.146, 3.877, 5.084], [3.884, 2.508, 2.544]], "Ti": [[8.205, 7.852, 5.79], [7.319, 8.621, 8.96], [7.668, 3.04, 9.185], [0.12, 6.169, 9.307], [2.684, 6.618, 1.317], [3.034, 1.062, 1.758], [4.604, 1.384, 9.279], [0.4, 3.332, 8.541], [7.39, 4.918, 5.948], [7.443, 6.108, 0.486], [7.557, 0.71, 1.087], [8.818, 0.696, 7.066], [5.525, 4.982, 8.479], [2.461, 3.811, 2.847], [3.716, 9.912, 6.777], [3.504, 8.632, 4.051], [0.881, 10.029, 5.435], [1.572, 0.693, 9.232], [2.316, 2.827, 6.252], [10.0, 6.3, 2.993], [6.277, 7.379, 3.535], [4.355, 5.299, 5.398]]}}, "run_times": ["melt and quench on the learned potential PET-MAD-S 1.6, 6 runs (96 to 99 atoms): 3,731 to 5,355 s each on 4 vCPUs (AMD EPYC, Intel Xeon).", "r²SCAN+rVV10 relaxation in VASP, 6 runs (96 to 99 atoms): 1,215 to 3,074 s each on 16 vCPUs (AMD EPYC, Intel Xeon).", "r²SCAN response to a field in VASP, 4 runs (96 to 99 atoms): 789 to 1,846 s each on 16 vCPUs (AMD EPYC, Intel Xeon).", "r²SCAN+rVV10 force constants in VASP, 4 runs (96 to 99 atoms): 578 to 1,416 s each on 16 vCPUs (AMD EPYC, Intel Xeon).", "r²SCAN+rVV10 elastic constants in VASP, 6 runs (96 to 99 atoms): 891 to 3,131 s each on 16 vCPUs (AMD EPYC, Intel Xeon).", "HSE06 levels in VASP, 4 runs (96 to 99 atoms): 125 to 203 s each on 16 vCPUs (AMD EPYC, Intel Xeon).", "r²SCAN optical spectrum in VASP, 4 runs (96 to 99 atoms): 423 to 559 s each on 16 vCPUs (AMD EPYC, Intel Xeon)."]}